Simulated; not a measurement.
{"formula": "Cu2NiSn", "space_group": "Fm-3m", "property": "relaxed structure and ground state", "method": {"name": "B3LYP", "program": "dft", "in_general": "The crystal is relaxed with density functional theory in a plane-wave PAW code, using B3LYP, a hybrid functional that was fitted to molecules, with a fifth of exact exchange, with spin. DFT starts from a learned potential's guess (PET-MAD or PET-OMat) where that lies near the starting structure, and from the starting structure too where the guess goes far. A few collinear magnetic orders are tried wherever a moment survives, and the relaxation keeps the starting symmetry unless such an order lowers it. All this is at 0 K, for perfectly ordered crystals, without zero-point energy, spin–orbit coupling, a Hubbard U or long-range dispersion forces. Here r²SCAN relaxes each crystal first and searches its magnetic orders. B3LYP then relaxes it again on a coarser k-mesh, and its energy is corrected to the usual mesh by the change that r²SCAN shows between the two. In HSE06, where we tested it, that leaves an error of about 2 meV per atom in an insulator, and up to 20 in a metal. Where both functionals give a crystal no moments and a gap of over 0.15 eV, and r²SCAN shows that the coarser mesh displaces its structure, that is corrected in the same way.", "caveats": ["Elemental Ni's magnetic order and energy are in doubt, since its d orbitals have several states. In our tests in HSE06, a ferromagnet of lower symmetry lay 0.05 eV per atom below the cubic one that was compared."]}, "notes": ["B3LYP began from r²SCAN's result, and ran on a coarser k-mesh. Its energy is corrected to the usual mesh by the change that r²SCAN shows between the two, which in a metal leaves it uncertain by 5 to 20 meV per atom.", "Elemental Ni's magnetic order and energy are in doubt, since its d orbitals have several states. In our tests in HSE06, a ferromagnet of lower symmetry lay 0.05 eV per atom below the cubic one that was compared."], "values": {"volume_Å3_per_atom": 14.51, "density_g_per_cm3": 8.71, "formation_energy_eV_per_atom": 0.111, "band_gap_eV": 0.0, "magnetic_order": "none"}, "structure": {"cell": {"a": 6.146}, "sites": [["Cu", "8c", 0.25, 0.25, 0.25], ["Ni", "4a", 0, 0, 0], ["Sn", "4b", 0.5, 0.5, 0.5]], "relaxed_in": "B3LYP", "starting_structure": "a calculated one from the Materials Project", "before_relaxation": {"space_group": "Fm-3m", "cell": {"a": 6.051}, "sites": [["Cu", "8c", 0.25, 0.25, 0.25], ["Ni", "4a", 0, 0, 0], ["Sn", "4b", 0.5, 0.5, 0.5]]}}, "notes_on_the_results": {"notes": ["Relaxed Cu₂NiSn: space group Fm-3m, 4 atoms in the primitive cell, 14.51 Å³ per atom, 8.71 g/cm³", "Neighbours: Cu has 4 Sn at 2.66 Å, 4 Ni at 2.66 Å and 6 Cu at 3.07 Å. Ni has 8 Cu at 2.66 Å and 6 Sn at 3.07 Å. Sn has 8 Cu at 2.66 Å and 6 Ni at 3.07 Å.", "Formation energy: 0.111 eV per atom, from fcc Cu (space group Fm-3m), ferromagnetic fcc Ni (space group Fm-3m) and grey Sn (space group Fd-3m).", "Magnetism: no moments. No lower state with moments came from a search in r²SCAN, or from a start with high spins in B3LYP.", "r²SCAN had relaxed the crystal to 13.49 Å³ per atom.", "Band gap (B3LYP): none, so it is a metal."]}, "run_times": {"this_calculation": ["The learned potential PET-OMat, first guess at the structure, which DFT may not use (4 atoms): 7 s on 4 vCPUs (Intel Xeon).", "r²SCAN single point, 10 runs: from 2 s (4 atoms, 432 k-points) to 8 s (8 atoms, 432 k-points, spin-polarised, light settings) on 4 vCPUs (AMD EPYC), summing to 41 s.", "r²SCAN relaxation, 2 runs (4 atoms): 4 s (9×9×9 k-mesh, 5 steps) and 7 s (16×16×16 k-mesh, 4 steps) on 4 vCPUs (AMD EPYC).", "B3LYP single point, 3 runs (4 atoms, 432 k-points): from 43 s to 58 s (spin-polarised) on 16 vCPUs, summing to 2.5 min.", "B3LYP relaxation (4 atoms, 432 k-points, 5 steps): 76 s on 16 vCPUs (AMD EPYC).", "Together these used 64 vCPU-minutes."]}}